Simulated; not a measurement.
{"formula": "CaHf(SO4)3", "space_group": "R3c", "property": "piezoelectric response", "method": {"name": "r²SCAN, from the Berry phases and stresses of strained cells, the Born charges and the vibrations at Γ, at 0 K", "program": "dft", "known_error": "In our tests of r²SCAN on three crystals like wurtzite, d₃₃ was 2 to 20% from the measured one, and a soft crystal's coefficients, or those whose electrons' and atoms' parts largely cancel, can be much further off."}, "notes": ["The coefficients are the independent ones of one domain, in Voigt's notation, with x along a and y in the plane of a and b. e is for a held strain, and d for a free crystal. Both change sign in the inverted crystal.", "The values leave out spin–orbit coupling.", "The remaining notes are on the crystal's structure and ground state.", "The gap in r²SCAN is typically 20 to 30% too narrow, by our tests."], "caution": "Some of these results are doubtful; see the notes after them.", "values": {"largest_longitudinal_e_C_per_m2": 0.13, "largest_longitudinal_d_pC_per_N": null, "largest_shear_d_pC_per_N": null, "size_of_hydrostatic_d_pC_per_N": 1.0, "largest_longitudinal_g_mV_m_per_N": null, "largest_thickness_coupling_k2_percent": 0.3, "largest_shear_thickness_coupling_k2_percent": 0.4, "largest_clamped_film_e31f_C_per_m2": 0.1, "largest_harvesting_figure_GPa": 0.17, "e_C_per_m2": {"e15": 0.01, "e22": 0.06, "e31": 0.07, "e33": 0.13}, "d_pC_per_N": null, "elastic_constants_GPa": {"C11": 101, "C12": 48.8, "C13": 74.3, "C33": 86.8, "C44": 49.4, "C14": -19.1}}, "structure": {"cell": {"a": 8.948, "c": 23.542}, "sites": [["Ca", "6a", 0, 0, -0.0015], ["Hf", "6a", 0, 0, 0.2103], ["S", "18b", 0.0702, 0.3718, 0.2763], ["O", "18b", 0.0279, 0.207, 0.5617], ["O", "18b", 0.0786, 0.2126, 0.2616], ["O", "18b", 0.0914, 0.4363, 0.6277], ["O", "18b", 0.194, 0.452, 0.3253]], "relaxed_in": "r²SCAN", "starting_structure": "a calculated one from the Materials Project"}, "ground_state": {"method": "r²SCAN", "program": "dft", "energy_above_hull_meV_per_atom": 0, "magnetic_order": "none"}, "notes_on_the_results": {"notes": ["Strain coefficients, for a free crystal, as calculated but too unsure to count: d₁₅ = −0.9, d₂₂ = 1.5, d₃₁ = −1.8 and d₃₃ = 4.7 pC/N.", "The longitudinal e is largest in size along c, at +0.13 C/m². Of that, −0.10 comes from the electrons with the atoms held, and +0.23 from the atoms' shifts, to which the vibration at 954 cm⁻¹ (58% O and 42% S, by kinetic energy) gives +0.34.", "A plate's most nearly longitudinal thickness vibration has a coupling k² of up to 0.3%, with the plate's normal along c. Along it, the static permittivity with the cell held is 6.8, and the stiffness against stretching is 87 GPa. A shear thickness vibration's k² is up to 0.4%, with the normal along (x, y, z) = (0.00, −0.60, 0.80). Its motion is along (x, y, z) = (0.00, 0.78, 0.62), with an e of 0.04 C/m² in size and a stiffness at zero field of 7.7 GPa. The static permittivity along that normal is 6.7.", "In a film that its substrate holds in the plane, the transverse coefficient e₃₁,f, which is the charge on its faces for a stretch in the plane, is up to 0.10 C/m² in size, with the film's normal along (x, y, z) = (0.00, −0.77, 0.64). With that normal, e₃₁,f is +0.10 C/m² for a stretch along (x, y, z) = (0.00, 0.64, 0.77), against +0.04 for one across that. Of the +0.10, −0.10 comes from the electrons with the atoms held, and +0.20 from the atoms' shifts, to which the vibration at 954 cm⁻¹ (58% O and 42% S, by kinetic energy) gives +0.33. The harvesting figure e₃₁,f²/ε is up to 0.17 GPa, with the normal along (x, y, z) = (0.00, −0.77, 0.64), where the film's relative permittivity is 6.7.", "The strain coefficients d are too unsure to count one by one, since together they would change by more than a quarter with C₁₁, C₂₂, … C₆₆ each 1 GPa stiffer and the vibrations stiffer by their likely error. Most of that change comes from the vibrations, the lowest of which is at 42 cm⁻¹. So stiffened, the largest longitudinal d would be 2.7 pC/N, a plate's largest voltage coefficient g would be 45.4 mV m/N and the largest shear coefficient would be 3.6 pC/N. The hydrostatic coefficient, which is the polarisation that an equal pressure on all sides gives, is less sensitive, and is 1.0 pC/N in size. The least principal strain coefficient for a field along the polar axis is too unsure to count as a result, since a small error in the forces would change it by more than a quarter.", "Those oversensitive figures came out as follows: the largest longitudinal d 4.7 pC/N, a plate's largest g 77.6 mV m/N, the largest shear coefficient 6.0 pC/N and the least principal strain coefficient −1.8 pC/N."]}, "run_times": {"this_property": ["r²SCAN DFPT Γ-point phonons, permittivity and Born charges with their ground state (34 atoms, 16 k-points, further k-points of its own for the field's response): 2.3 min on 16 vCPUs (Intel Xeon).", "r²SCAN single point with Berry-phase polarisation, 3 runs (34 atoms, 3×3×3 k-mesh): 38 to 60 s each on 4 vCPUs (Intel Xeon), summing to 2.6 min.", "r²SCAN single point with Berry-phase polarisation, 2 runs (34 atoms, 3×3×3 k-mesh): 17 s each on 16 vCPUs (Intel Xeon).", "Together these used 57 vCPU-minutes."]}}